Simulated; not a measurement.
{"formula": "Ti2MnRh2CuAl2", "space_group": "P-4m2", "property": "Bader charges", "method": {"name": "r²SCAN, with Bader's analysis of the density", "program": "our DFT code", "known_error": "In our tests on over 100 crystals, our DFT code's and VASP's mean charges of an element differed by 0.01 e in the median, and by about 0.3 e at most, in perchlorates, where our DFT code's match a calculation with all the electrons."}, "notes": ["Sites are numbered by element in the order of the structure's list, and are given only where an element's atoms differ by 0.05 e or more.", "A Bader charge is not an oxidation state: in a salt it's usually smaller, and in an alloy it also counts how the atoms share the space.", "Our own script averages the atoms' charges, and gives any maximum of the density on a bond between two like atoms of a non-metal or metalloid to those atoms.", "Electrons between the atoms, as in an electride, count as an atom's unless the density has a maximum there."], "structure": {"cell": {"a": 4.218, "c": 6.058}, "sites": [["Ti", "2g", 0, 0.5, 0.2383], ["Mn", "1a", 0, 0, 0], ["Rh", "1b", 0.5, 0.5, 0], ["Rh", "1d", 0, 0, 0.5], ["Cu", "1c", 0.5, 0.5, 0.5], ["Al", "2g", 0, 0.5, 0.7526]], "relaxed_in": "r²SCAN", "starting_structure": "a calculated one from the Open Quantum Materials Database"}, "values": {"mean_charges_e": {"Ti": 1.41, "Mn": -0.76, "Rh": -2.28, "Cu": -0.8, "Al": 1.65}, "charges_of_unlike_sites_e": {"Rh1": -2.39, "Rh2": -2.18}, "mean_basin_volumes_Å3": {"Ti": 9.3, "Mn": 15.0, "Rh": 22.6, "Cu": 15.2, "Al": 6.9}}, "ground_state": {"method": "r²SCAN", "program": "our DFT code", "energy_above_hull_meV_per_atom": 0, "magnetic_order": "none"}, "run_times": {"this_property": ["Our DFT code, r²SCAN single point with Bader charges (8 atoms, 810 k-points): 36 s on 4 vCPUs (AMD EPYC)."]}}